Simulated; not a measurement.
{"film": "amorphous Ga–Zn oxide (Ga:Zn = 1:1)", "atoms_in_a_cell": {"Ga": 36, "Zn": 36, "O": 90}, "method": "Plane-wave PAW calculations in our DFT code, on periodic amorphous cells of about 72 metal atoms, which a learned potential quenched and r²SCAN relaxed. The other methods are single points there, and the nuclei are at rest. DD-PBE0 has 1/ε∞ of exact exchange, and HISS is a double range-separated hybrid. DD-RSH-CAM has Thomas and Fermi's range here, counting the d shells, which isn't fitted to ε(q) as the published method's is. In the gaps that share is 0.306 and that range 1.29 Å⁻¹, while for ε∞ DD-PBE0's share is 1.11 over r²SCAN's ε∞ of the cell. The structures are from the one k-point (¼, ¼, ¼), and the levels and masses from a 2×2×2 mesh that includes Γ. Permittivities are by perturbation theory, with the field on a shifted 2×2×2 mesh. The middle of the smooth cutoff is at 540 eV, or 510 in the hybrids and 570 in TASK, and the ageing's trials were at 330.", "film's_making": "The film is modelled by 8 cubic, periodic and stoichiometric cells of 162 atoms, with no surface and no hydrogen of their own. A learned potential cooled each from a melt, at 10 K/ps from 1,900 to 700 K, at no pressure. r²SCAN relaxed the cells to zero pressure, though a cube keeps a shear stress of about 1 GPa, and aged them: it put a vacancy (neutral, and +2) or a proton at each O, or a hydride beside each metal atom, relaxed, undid that and relaxed again, and kept any form that was over 0.04 eV lower with no O–O or metal–metal bond. A wider search can still find lower ones. A sputtered or ALD film isn't made so, and its structure may differ.", "definitions": "The gap is from the highest filled level to the lowest empty one. The former is a localised tail state, so it isn't a Tauc gap. An edge's zero is the electrostatic potential within 0.5 Å of the O nuclei, less the free atom's, as a mean. It depends on the PAW datasets, so only changes between films in one method mean anything. Those aren't band offsets, since the zero moves with O's neighbours, as a core level does. The mass is the mean of three at the conduction band's minimum, with no carriers. The ions' part is harmonic and at fixed strain, and one soft mode can raise it greatly, so a film's is its cells' median. A metal atom is bonded to each O within 2.65 Å for In, 2.4 for Ga and 2.5 for Zn. The number of atoms that a state is spread over is the inverse of the sum of their shares' squares. Bragg strength is the mean of the three largest |⟨exp(ik·r)⟩|², and crystal-like atoms are counted by Steinhardt's q₆, each for the more ordered of the cations and the anions. A cell that passed 0.35 or 25% was dropped.", "known_errors": "In one cell of InGaZnO₄, Γ alone gave gaps within 0.05 eV (1.1%) of this mesh's in r²SCAN, TASK, HSE06, PBE0, DD-RSH-CAM and G₀W₀, and finer meshes raised r²SCAN's ε∞ by 0.4%. G₀W₀'s gap there, at Γ, was 21% wider from HSE06 than from r²SCAN. Before any ageing, eight cells of InGaZnO₄ that were three times as large had mean gaps at Γ 11 ± 4% narrower in r²SCAN and 7 ± 2% in HSE06 than eight of this size (with standard errors). So the gap isn't converged in size, probably since a larger cell holds a deeper tail state. In r²SCAN those cells were 1.3 ± 0.8% denser, and their mean bonds 0.1 to 0.2% longer. For ten cells drawn at random across the films, r²SCAN in VASP (at 600 eV, with its own PAW datasets) gave gaps at Γ 1.2 to 2.7% narrower than our DFT code's, and pressures of 0.8 to 1.1 GPa, which our DFT code's stiffnesses turn into 0.8 to 1.2% more volume. With harder datasets, at 750 eV and Γ alone, one of them had −0.6 GPa.", "lab_check": "Against measured films, r²SCAN's densities of InGaZnO₄, In₂O₃ and Ga₂O₃ were 2.3% off and the peaks of six bond lengths 0.9% (root mean squares), within our bars of 5 and 2%. Ten measured gaps, of eight compositions from In:Ga:Zn 1:0:1 to Ga₂O₃, were compared with the nearest of ours. On average HSE06's were 21% too narrow, which misses our bar of 15%, r²SCAN's 56%, TASK's 25% and those of G₀W₀ on r²SCAN 6%, while HISS's were 8% too wide, DD-PBE0's 9% and DD-RSH-CAM's 34%. A measured gap is an extrapolated onset, which leaves out the tail states that set these. HSE06's changes with composition were off by 18% of the measured changes (0.14 eV), within our bar of 50%. With no bar set, for InGaZnO₄ and Ga₂O₃ the root of DD-PBE0's ε∞ was 3 to 5% under the refractive index at 620 to 980 nm, and that ε∞ with the ions' part was 1 and 10% over the static permittivity. The masses and edges weren't checked.", "cell": 1, "structure_in_r²SCAN": {"cube's_side_Å": 12.613, "positions_Å": ["Ga 1.190 7.521 9.482", "Ga 7.156 6.756 3.382", "Ga 6.557 0.356 11.763", "Ga 2.009 4.325 9.056", "Ga 11.531 1.376 11.502", "Ga 4.879 0.894 8.759", "Ga 11.962 5.329 7.860", "Ga 6.189 9.659 12.367", "Ga 8.761 11.484 2.389", "Ga 10.544 4.207 10.402", "Ga 1.855 3.658 2.549", "Ga 11.493 3.845 2.563", "Ga 4.374 5.274 1.723", "Ga 1.948 9.303 6.689", "Ga 3.431 9.278 1.470", "Ga 9.931 10.440 6.899", "Ga 3.814 1.783 4.419", "Ga 0.535 5.527 4.689", "Ga 12.244 10.041 4.615", "Ga 0.443 7.883 2.235", "Ga 8.931 8.973 4.749", "Ga 2.351 11.551 9.043", "Ga 1.378 3.028 11.883", "Ga 4.183 10.218 4.600", "Ga 9.452 11.917 11.973", "Ga 7.218 4.808 10.892", "Ga 2.954 5.888 11.503", "Ga 6.152 12.109 6.647", "Ga 5.610 12.541 1.929", "Ga 9.025 0.923 6.521", "Ga 9.300 6.417 6.628", "Ga 10.733 8.169 8.959", "Ga 4.638 2.710 10.982", "Ga 12.258 5.704 12.534", "Ga 5.087 4.716 8.705", "Ga 11.982 11.012 1.783", "Zn 12.341 2.182 8.945", "Zn 6.394 5.710 6.366", "Zn 8.390 3.726 8.104", "Zn 6.543 8.962 6.383", "Zn 3.928 2.118 1.282", "Zn 5.533 10.223 9.304", "Zn 2.526 12.246 2.539", "Zn 3.289 4.733 6.030", "Zn 8.528 4.075 4.647", "Zn 9.234 0.616 9.382", "Zn 7.082 7.482 8.977", "Zn 10.401 6.403 3.490", "Zn 9.337 6.856 11.361", "Zn 11.747 8.816 11.981", "Zn 8.744 9.504 10.776", "Zn 6.082 6.973 0.375", "Zn 6.759 3.102 0.850", "Zn 2.251 1.788 7.369", "Zn 8.954 8.696 1.320", "Zn 6.007 2.718 6.329", "Zn 11.819 0.287 6.446", "Zn 5.902 3.759 3.747", "Zn 7.167 0.848 4.035", "Zn 11.641 11.237 9.563", "Zn 10.577 0.756 3.722", "Zn 0.980 11.620 12.078", "Zn 9.448 1.841 1.394", "Zn 2.427 7.768 4.347", "Zn 6.571 9.537 2.850", "Zn 4.056 7.674 7.531", "Zn 10.898 3.531 5.673", "Zn 0.188 1.342 1.434", "Zn 9.066 5.260 1.114", "Zn 3.144 9.215 11.268", "Zn 1.809 12.127 5.614", "Zn 3.905 11.829 11.972", "O 0.782 12.209 1.816", "O 2.756 5.195 2.452", "O 2.175 6.068 5.195", "O 5.744 6.404 2.247", "O 12.584 11.795 5.081", "O 8.558 1.800 8.033", "O 7.789 5.980 12.229", "O 8.632 10.937 0.612", "O 6.948 5.322 4.521", "O 0.841 5.811 8.825", "O 11.236 2.051 2.383", "O 2.460 3.708 7.431", "O 3.489 5.042 9.905", "O 12.337 6.724 3.505", "O 11.111 5.113 1.288", "O 2.814 11.312 4.155", "O 10.641 11.694 2.777", "O 10.772 6.753 7.764", "O 9.287 4.545 6.511", "O 3.059 0.600 8.757", "O 4.412 5.865 12.585", "O 5.778 11.417 12.517", "O 5.238 0.925 3.564", "O 12.205 8.221 10.090", "O 10.976 5.838 11.159", "O 4.462 3.439 5.060", "O 6.958 8.306 4.405", "O 5.637 8.638 8.124", "O 2.059 11.008 7.280", "O 10.269 4.408 3.891", "O 7.632 6.966 7.143", "O 8.791 9.650 3.023", "O 0.835 3.152 1.097", "O 6.535 4.112 7.520", "O 0.364 1.319 7.433", "O 7.692 12.589 5.735", "O 3.715 10.709 10.147", "O 5.236 1.098 6.878", "O 5.192 3.587 1.948", "O 1.220 2.980 10.014", "O 11.386 3.172 11.614", "O 10.560 9.867 5.260", "O 2.268 8.185 2.436", "O 12.202 4.859 6.124", "O 2.565 10.455 0.187", "O 0.845 8.852 5.333", "O 12.593 7.447 0.524", "O 8.337 9.680 6.427", "O 3.873 0.122 1.210", "O 0.409 3.974 3.658", "O 8.765 6.745 2.373", "O 5.559 10.641 5.725", "O 8.516 3.481 1.348", "O 6.796 9.393 10.654", "O 4.596 9.701 2.846", "O 9.018 7.875 9.649", "O 3.275 2.833 12.189", "O 2.598 1.212 5.580", "O 11.160 0.764 9.808", "O 6.829 11.470 2.759", "O 11.030 9.811 8.216", "O 4.816 2.851 9.167", "O 5.995 11.917 8.509", "O 4.562 5.836 7.199", "O 2.256 8.230 8.146", "O 2.744 2.066 2.870", "O 3.532 8.765 5.677", "O 0.879 11.282 10.105", "O 6.993 8.634 1.032", "O 6.235 5.831 9.726", "O 11.978 10.620 12.612", "O 8.712 0.728 2.869", "O 4.545 8.723 0.029", "O 10.421 1.647 5.477", "O 2.354 7.539 10.902", "O 12.324 9.500 2.807", "O 10.405 0.651 0.141", "O 9.558 7.230 5.017", "O 6.441 1.182 0.798", "O 10.117 12.219 7.317", "O 9.904 10.999 10.450", "O 9.807 8.497 12.251", "O 7.247 2.680 4.774", "O 11.251 3.867 8.715", "O 6.217 3.456 11.612", "O 5.015 0.821 10.818", "O 8.176 0.366 11.004", "O 0.665 1.075 12.044", "O 1.307 5.051 11.917", "O 8.737 4.246 9.984"], "greatest_shear_stress_from_being_held_cubic_GPa": 1.0}, "network_in_r²SCAN": {"percent_of_atoms_by_their_number_of_bonds": {"Ga": {"4": 83, "5": 17}, "Zn": {"4": 81, "5": 19}, "O": {"2": 2, "3": 61, "4": 37}}, "bonds'_quartiles_Å": {"Ga–O": [1.834, 1.857, 1.89], "Zn–O": [1.944, 1.983, 2.05]}, "percent_of_linked_polyhedra_that_share": {"a corner": 90, "an edge": 10, "a face": 0}, "radius_of_a_cell's_widest_void_to_the_nuclei_Å": 2.5, "Bragg_strength": 0.21, "percent_of_crystal-like_atoms": 0, "mean_Bader_charges_e": {"Ga": 1.95, "Zn": 1.32, "O": -1.31}}, "edge_states_in_HSE06": {"highest_filled": {"atoms_that_it_is_spread_over": 5, "percent_on": {"Ga": 2, "Zn": 15, "O": 83}}, "lowest_empty": {"atoms_that_it_is_spread_over": 148, "percent_on": {"Ga": 23, "Zn": 28, "O": 49}}}, "warnings_on_these_values": ["permittivities: soft_polar_mode"], "values": {"gap, in eV": {"r²SCAN": 1.7, "TASK": 2.79, "HSE06": 2.91, "HISS": 3.87, "DD-PBE0": 4.19, "DD-RSH-CAM": 5.0, "G₀W₀ on r²SCAN": 3.54}, "valence edge against a reference at the O atoms, in eV": {"r²SCAN": -9.97, "TASK": -10.45, "HSE06": -10.84, "HISS": -11.87, "DD-PBE0": -11.67, "DD-RSH-CAM": -12.49}, "conduction edge against a reference at the O atoms, in eV": {"r²SCAN": -8.27, "TASK": -7.67, "HSE06": -7.93, "HISS": -8.0, "DD-PBE0": -7.49, "DD-RSH-CAM": -7.49}, "electron's effective mass, in m₀": {"r²SCAN": 0.265, "TASK": 0.323, "HSE06": 0.292}, "optical permittivity ε∞": {"r²SCAN": 3.71, "DD-PBE0": 3.31}, "ions' part of the static permittivity": {"r²SCAN": 8.0}, "density, in g/cm³": {"r²SCAN": 5.22}, "mean Ga–O bond, in Å": {"r²SCAN": 1.872}, "mean Zn–O bond, in Å": {"r²SCAN": 2.013}, "mean number of bonds of Ga": {"r²SCAN": 4.17}, "mean number of bonds of Zn": {"r²SCAN": 4.19}, "mean number of bonds of O": {"r²SCAN": 3.34}}, "ageing_in_r²SCAN": {"trials": 342, "of_which_lowered_the_cell": 0, "lower_forms_taken": 0, "each_cell's_fall_in_energy_eV": [0.0], "like_trials_afterwards_at_random_sites": 24, "falls_of_over_0.04_eV_in_those": []}, "note_on_the_runs": "A run of the ageing, or of its test, holds dozens to hundreds of relaxations, of which only the longest gives the steps and atoms below. A figure in a warning there is one run's.", "run_times": ["anneals by molecular dynamics, and relaxations with a learned potential, and not DFT, 7 runs (162 atoms): 119 to 1,100 s each on one shared H100.", "r²SCAN relaxation of the atoms and the volume, in our DFT code (162 atoms): 51 s on 16 vCPUs (AMD EPYC).", "r²SCAN relaxations that age the cell, in our DFT code (161 atoms): 939 s on one H200.", "permittivities by perturbation theory, in r²SCAN and then DD-PBE0, in our DFT code (162 atoms): 147 s on one H200.", "single points in r²SCAN, TASK, HSE06, HISS, DD-PBE0, DD-RSH-CAM, with the search for lower states, in our DFT code (162 atoms): 157 s on one H200.", "G₀W₀ on r²SCAN, in our DFT code (162 atoms): 35 s on one H200.", "effective masses by perturbation theory, in r²SCAN, TASK and HSE06, in our DFT code (162 atoms): 26 s on one H200.", "r²SCAN relaxations that test the cell's ageing, in our DFT code (161 atoms): 83 s on one H200."]}